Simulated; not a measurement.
{"formula": "CdPdBr5", "space_group": "C2/c", "property": "optical response and colour of a metal", "method": {"name": "r²SCAN+rVV10", "program": "dft", "known_error": "In our tests on 21 metals, its reflectance near 633 nm missed the measured one by 4 percentage points in the median, but by 19 to 28 in copper, TiN and AuAl₂, and in an earlier test by 38 in VN."}, "notes": ["The spectrum is that of independent particles, without local fields or spin–orbit coupling. The free electrons' damping isn't calculated, but taken as 0.1 eV. The transitions between bands are smeared by 0.1 eV, and their lifetimes, which would smooth peaks and dips, are left out.", "A reflectance is a flat surface's at normal incidence, and the colour is that of its mirror reflection in daylight. They and ε are means over polarisations. The film is free-standing and has that mean ε, and the sunlight is AM1.5G. The sphere is far smaller than the wavelength, and a value for a range is a mean over photon energy. The dip is the lowest clear local minimum from 390 to 750 nm, and its place is only rough.", "The lowest plasmon is taken as the first energy at which ε₁ rises through zero with an ε₂ under 2, or under 5 if that zero is sharp. The strongest peak of energy loss can lie far higher."], "caution": "Some of these results are doubtful; see the notes after them.", "values": {"unscreened_plasma_energy_of_free_electrons_eV": 2.22, "least_unscreened_plasma_energy_over_polarisations_eV": 0.21, "polarisation_of_plasmon_and_onset": "in the direction in which the crystal conducts best", "lowest_plasmon_eV": 2.5, "interband_onset_eV": null, "width_of_clear_window_above_plasmon_eV": 1.21, "reflectance_percent": {"450 nm": 19, "550 nm": 29, "633 nm": 34, "650 nm": 34}, "permittivity_at_633_nm": {"ε1": 4.5, "ε2": 4.7}, "dip_in_reflectance": {"wavelength_nm": 400, "reflectance_percent": 12}, "interband_ε2": {"0.5 eV": 0.15, "0.75 eV": 0.86, "1 eV": 1.7, "1.25 eV": 2.2, "1.5 eV": 2.8, "2 eV": 4.6, "3 eV": 2.4, "5 eV": 2.0}, "colour_CIELAB": {"L*": 61, "a*": -1, "b*": 17, "C*": 17}, "sunlight_absorbed_by_an_opaque_piece_percent": 66, "daylight_through_a_10_nm_film_percent": 63, "width_of_hyperbolic_range_eV": 1.09, "absorption_of_a_small_sphere_in_water_um2_per_um3": {"400 to 700 nm": 20, "700 to 1350 nm": 11}, "mean_interband_ε2_from_800_to_2500_nm": 1.6}, "structure": {"cell": {"a": 9.822, "b": 8.593, "c": 9.991, "beta": 112.34}, "sites": [["Cd", "4e", 0, 0.0661, 0.25], ["Pd", "4c", 0.25, 0.25, 0], ["Br", "4e", 0, 0.7458, 0.25], ["Br", "8f", 0.0976, 0.3151, 0.1383], ["Br", "8f", 0.2076, 0.0304, 0.5172]], "relaxed_in": "r²SCAN+rVV10", "starting_structure": "a calculated one from the Alexandria database"}, "ground_state": {"method": "r²SCAN+rVV10", "program": "dft", "energy_above_hull_meV_per_atom": 47, "magnetic_order": "none"}, "notes_on_the_results": {"notes": ["The free electrons' plasma energy is 2.22 eV (3.8 at 55° from c, 0.4 at 33° from a and 0.2 along b). The plasmon is given for light polarised in the direction in which the crystal conducts best. With the transitions between bands, the lowest plasmon lies at 2.50 eV, where that polarisation's ε₁ rises through zero and ε₂, with the free electrons' part, is 1.0.", "Up to 8 eV, the mean ε₂ of the transitions between bands has local peaks of 5.1 at 2.5 eV, 3.8 at 3.9 eV and 2.3 at 5.7 eV. For light polarised in the direction in which the crystal conducts best, the ε₂ of the transitions between bands is already over 1 at 0.3 eV, the lowest energy that is looked at, so no onset is given. But it falls under 1 higher up. Counting only energies below 5 eV, it stays there longest from 2.45 eV, and that stretch ends at 3.71 eV. It stays under 1 from the plasmon up to 3.71 eV, which is a clear window of 1.21 eV.", "At 633 nm, by axis, ε is −1.9 + 2.6i at 54° from c, 7.3 + 6.7i at 32° from a and 8.2 + 4.6i along b. Depending on the polarisation, the reflectance runs from 27 to 44%, a contrast of 17 points.", "Between 0.5 and 5 eV, a small sphere of it in water absorbs with its most prominent peak at 4.72 eV, where its cross-section for each volume is 37 μm² per μm³ and ε is 1.2 + 3.6i for the polarisation that absorbs most. The sphere's plasmon needs ε₁ near −3.5 and a small ε₂.", "From 0.3 eV, the lowest energy that is looked at, to 1.39 eV the crystal is hyperbolic: ε₁ is negative for one polarisation and positive for another, and in both larger in size than ε₂. The loss matters least at 0.60 eV, where ε is −41 + 7.2i at 56° from c and 7.3 + 0.08i along b. Its upper end is set by the negative ε₁, and just beyond it ε is −3.9 + 3.9i at 55° from c.", "Its free electrons move almost only along one direction. Such a metal often opens a gap by a Peierls distortion, which needs a larger cell or less symmetry than the relaxation allows.", "The remaining notes are on the crystal's structure and ground state.", "The ground state's bands, in r²SCAN+rVV10, touch or overlap only slightly, and that functional can close a real gap."]}, "run_times": {"this_property": ["r²SCAN+rVV10 single point with independent-particle optics (14 atoms, 175 k-points, 190 bands, k·p interpolation between the k-points): 92 s on 16 vCPUs (Intel Xeon)."]}}